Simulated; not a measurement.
{"formula": "Sr2Nb5O9", "space_group": "P4/mmm", "property": "surface energy and work function", "of": {"face": "(1 0 0)", "terminations": ["Nb4O5, with Sr2NbO4 at 2.08 Å beneath it as cut", "Sr2NbO4, with Nb4O5 at 2.07 Å beneath it as cut"]}, "method": {"name": "r²SCAN on a slab", "program": "dft", "known_error": "In our r²SCAN tests, work functions were 0.2 eV too low on average and up to 0.7 (37 faces of 16 crystals), and five elements' mean surface energies within 21% of measurement; compounds' are untested."}, "notes": ["The surface stress is rough: in our test on one face of a metal, it went from 0.8 to 1.9 N/m with the mesh and the thickness.", "The cut breaks 16.0 Sr–O (2.77 to 2.94 Å), 8.0 Nb–Nb (2.87 to 2.93 Å) and 8.0 Nb–O (2.08 Å) bonds per nm², for the two new faces together.", "The slab's two sides differ, so its energy and stress are their means, and any pair of numbers is in the order of the terminations.", "The slab is bare and stoichiometric. A learned potential (PET-OMat) chose its cut and starting positions, from which r²SCAN relaxed it, with its middle held. A reconstruction may have been missed, and no other thickness was tried."], "values": {"mean_surface_energy_J_per_m2": 1.33, "work_function_eV": [2.82, 1.65], "mean_tensile_surface_stress_averaged_over_directions_N_per_m": 2.2, "outer_atoms_move_out_from_slab_middle_A": [{"Nb": {"least": -0.27, "greatest": 0.01}, "O": {"least": -0.28, "greatest": 0.22}}, {"Sr": -0.3, "Nb": -0.02, "O": {"least": -0.13, "greatest": 0.1}}]}, "structure": {"cell": {"a": 4.15, "c": 12.037}, "sites": [["Sr", "2g", 0, 0, 0.1696], ["Nb", "1c", 0.5, 0.5, 0], ["Nb", "2e", 0, 0.5, 0.5], ["Nb", "2h", 0.5, 0.5, 0.3353], ["O", "1b", 0, 0, 0.5], ["O", "2f", 0, 0.5, 0], ["O", "2h", 0.5, 0.5, 0.1612], ["O", "4i", 0, 0.5, 0.3226]], "relaxed_in": "r²SCAN", "starting_structure": "a measured one from the Crystallography Open Database", "slab": {"atoms": 48, "thickness_A": 12.5, "surface_cell": {"a": 4.15, "b": 12.04, "gamma": 90.0}}}, "ground_state": {"method": "r²SCAN", "program": "dft", "energy_above_hull_meV_per_atom": 17, "magnetic_order": "none"}, "run_times": {"this_property": ["The learned potential PET-OMat, first guess at the structure, which DFT may not use (16 atoms): 11 s on 4 vCPUs (Intel Xeon).", "The learned potential PET-OMat, screening and relaxations of candidate slabs, 3 runs (at most 112 atoms): from 59 s (1 face) to 3.4 min (12 faces) on 16 vCPUs (Intel Xeon), summing to 6.3 min.", "r²SCAN relaxation in a fixed cell, 5 runs (cell with vacuum): from 77 s (16 atoms, 81 k-points, 7 steps) to 12 min (48 atoms, 27 k-points, 11 steps) on 16 vCPUs (AMD EPYC), summing to 41 min.", "r²SCAN single point (16 atoms, 196 k-points, cell with vacuum): 36 s on 4 vCPUs (AMD EPYC).", "r²SCAN single point, 8 runs: from 11 s (16 atoms, 1,120 k-points) to 2.2 min (32 atoms, 98 k-points, cell with vacuum) on 16 vCPUs, summing to 7.7 min.", "Together these used 15 vCPU-hours.", "These runs were for 5 cuts of its faces together."]}}